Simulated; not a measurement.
{"formula": "Rb2AgNbSe4", "space_group": "Fddd", "property": "infrared spectrum", "method": {"name": "r²SCAN+rVV10, from the harmonic vibrations at Γ and the Born charges, with the response to a field in r²SCAN", "program": "dft", "known_error": "In our tests of r²SCAN on 200 measured infrared and Raman lines of 41 crystals, half of the frequencies were within 1.6% and nine in ten within 7%, soft ones worst, but no intensity was compared with a measurement."}, "notes": ["By symmetry, the optical modes are 4Ag + 6B1g + 7B2g + 7B3g, seen in Raman spectra alone; 5B1u + 6B2u + 6B3u, seen in infrared spectra alone; and 4Au, seen in neither.", "Only a few kinds of bond are examined in naming a mode's motion, so it may also stretch others.", "The lines are at their harmonic, transverse frequencies. Stability away from Γ wasn't calculated. Intensities are areas, averaged over directions and for a mole of the formula as it's written. A relative one has the largest as 100, and is null where symmetry forbids the line. Brackets give the direction of the field that is absorbed. Only the main shares of the kinetic energy are given.", "The remaining notes are on the crystal's structure and ground state.", "r²SCAN+rVV10 puts Cu's and Ag's filled d levels too high, so such a compound's gap is typically 0.6 to 1.1 eV too narrow, and can close."], "caution": "Some of these results are doubtful; see the notes after them.", "structure": {"origin_choice": 2, "cell": {"a": 6.072, "b": 13.82, "c": 24.089}, "sites": [["Rb", "16g", 0.125, 0.125, 0.4435], ["Ag", "8a", 0.125, 0.125, 0.125], ["Nb", "8b", 0.125, 0.125, 0.625], ["Se", "32h", 0.0959, 0.2712, 0.9338]], "relaxed_in": "r²SCAN+rVV10", "starting_structure": "a measured one from the Crystallography Open Database"}, "values": {"infrared_active_lines": 17, "strongest_line_cm-1": 310, "its_intensity_km_per_mol": 260, "total_intensity_km_per_mol": 648, "highest_polar_longitudinal_frequency_cm-1": 325, "lines": [{"frequency_cm-1": 20, "symmetry": "B3g", "relative_intensity": null, "raman_active": true, "kinetic_energy": "Rb 55%, Se 45%"}, {"frequency_cm-1": 22, "symmetry": "B2g", "relative_intensity": null, "raman_active": true, "kinetic_energy": "Se 48%, Ag 27%"}, {"frequency_cm-1": 26, "symmetry": "B3g", "relative_intensity": null, "raman_active": true, "kinetic_energy": "Se 52%, Ag 20%, Nb 16%"}, {"frequency_cm-1": 39, "symmetry": "B1g", "relative_intensity": null, "raman_active": true, "kinetic_energy": "Ag 62%, Se 32%"}, {"frequency_cm-1": 43, "symmetry": "B3u (∥ a)", "relative_intensity": 0, "raman_active": false, "kinetic_energy": "Se 60%, Rb 39%"}, {"frequency_cm-1": 44, "symmetry": "B2u (∥ b)", "relative_intensity": 3, "raman_active": false, "kinetic_energy": "Rb 54%, Ag 23%, Se 22%"}, {"frequency_cm-1": 48, "symmetry": "B2g", "relative_intensity": null, "raman_active": true, "kinetic_energy": "Rb 79%"}, {"frequency_cm-1": 50, "symmetry": "B1u (∥ c)", "relative_intensity": 0, "raman_active": false, "kinetic_energy": "Ag 53%, Se 35%"}, {"frequency_cm-1": 55, "symmetry": "B3u (∥ a)", "relative_intensity": 5, "raman_active": false, "kinetic_energy": "Rb 52%, Se 45%"}, {"frequency_cm-1": 62, "symmetry": "B2g", "relative_intensity": null, "raman_active": true, "kinetic_energy": "Se 44%, Ag 29%, Rb 19%"}, {"frequency_cm-1": 66, "symmetry": "B1g", "relative_intensity": null, "raman_active": true, "kinetic_energy": "Se 57%, Rb 24%"}, {"frequency_cm-1": 67, "symmetry": "B2u (∥ b)", "relative_intensity": 4, "raman_active": false, "kinetic_energy": "Rb 37%, Se 30%, Ag 26%"}, {"frequency_cm-1": 68, "symmetry": "B3g", "relative_intensity": null, "raman_active": true, "kinetic_energy": "Se 55%, Rb 44%"}, {"frequency_cm-1": 69, "symmetry": "Ag", "relative_intensity": null, "raman_active": true, "kinetic_energy": "Rb 86%"}, {"frequency_cm-1": 73, "symmetry": "B1g", "relative_intensity": null, "raman_active": true, "kinetic_energy": "Rb 75%, Se 20%"}, {"frequency_cm-1": 78, "symmetry": "B1u (∥ c)", "relative_intensity": 19, "raman_active": false, "kinetic_energy": "Rb 64%, Se 26%"}, {"frequency_cm-1": 79, "symmetry": "B3u (∥ a)", "relative_intensity": 7, "raman_active": false, "kinetic_energy": "Rb 84%"}, {"frequency_cm-1": 81, "symmetry": "Au", "relative_intensity": null, "raman_active": false, "kinetic_energy": "Rb 95%"}, {"frequency_cm-1": 81, "symmetry": "B2u (∥ b)", "relative_intensity": 17, "raman_active": false, "kinetic_energy": "Rb 80%"}, {"frequency_cm-1": 84, "symmetry": "B3g", "relative_intensity": null, "raman_active": true, "kinetic_energy": "Rb 87%"}, {"frequency_cm-1": 85, "symmetry": "B2g", "relative_intensity": null, "raman_active": true, "kinetic_energy": "Rb 86%"}, {"frequency_cm-1": 103, "symmetry": "Au", "relative_intensity": null, "raman_active": false, "kinetic_energy": "Se 95%"}, {"frequency_cm-1": 106, "symmetry": "B1u (∥ c)", "relative_intensity": 0, "raman_active": false, "kinetic_energy": "Se 79%, Nb 16%"}, {"frequency_cm-1": 107, "symmetry": "Ag", "relative_intensity": null, "raman_active": true, "kinetic_energy": "Se 86%"}, {"frequency_cm-1": 107, "symmetry": "B2u (∥ b)", "relative_intensity": 0, "raman_active": false, "kinetic_energy": "Se 80%, Nb 17%"}, {"frequency_cm-1": 108, "symmetry": "B1g", "relative_intensity": null, "raman_active": true, "kinetic_energy": "Se 75%, Nb 22%"}, {"frequency_cm-1": 116, "symmetry": "B2g", "relative_intensity": null, "raman_active": true, "kinetic_energy": "Se 77%, Nb 19%"}, {"frequency_cm-1": 120, "symmetry": "B3u (∥ a)", "relative_intensity": 8, "raman_active": false, "kinetic_energy": "Ag 53%, Se 36%"}, {"frequency_cm-1": 124, "symmetry": "B3g", "relative_intensity": null, "raman_active": true, "kinetic_energy": "Ag 52%, Se 36%"}, {"frequency_cm-1": 136, "symmetry": "B1u (∥ c)", "relative_intensity": 3, "raman_active": false, "kinetic_energy": "Se 72%, Ag 27%"}, {"frequency_cm-1": 137, "symmetry": "B1g", "relative_intensity": null, "raman_active": true, "kinetic_energy": "Se 73%, Ag 27%"}, {"frequency_cm-1": 140, "symmetry": "B2g", "relative_intensity": null, "raman_active": true, "kinetic_energy": "Se 71%, Ag 27%"}, {"frequency_cm-1": 140, "symmetry": "B2u (∥ b)", "relative_intensity": 2, "raman_active": false, "kinetic_energy": "Se 70%, Ag 27%"}, {"frequency_cm-1": 153, "symmetry": "Ag", "relative_intensity": null, "raman_active": true, "kinetic_energy": "Se 100%"}, {"frequency_cm-1": 153, "symmetry": "Au", "relative_intensity": null, "raman_active": false, "kinetic_energy": "Se 100%"}, {"frequency_cm-1": 171, "symmetry": "B3u (∥ a)", "relative_intensity": 3, "raman_active": false, "kinetic_energy": "Se 71%, Ag 22%"}, {"frequency_cm-1": 172, "symmetry": "B3g", "relative_intensity": null, "raman_active": true, "kinetic_energy": "Se 72%, Ag 20%"}, {"frequency_cm-1": 244, "symmetry": "Au", "relative_intensity": null, "raman_active": false, "kinetic_energy": "Se 100%", "motion": "stretches Nb–Se"}, {"frequency_cm-1": 247, "symmetry": "Ag", "relative_intensity": null, "raman_active": true, "kinetic_energy": "Se 100%", "motion": "stretches Nb–Se"}, {"frequency_cm-1": 310, "symmetry": "B3u (∥ a)", "relative_intensity": 100, "raman_active": false, "kinetic_energy": "Nb 64%, Se 35%", "motion": "stretches Nb–Se"}, {"frequency_cm-1": 311, "symmetry": "B3g", "relative_intensity": null, "raman_active": true, "kinetic_energy": "Nb 62%, Se 37%", "motion": "stretches Nb–Se"}, {"frequency_cm-1": 313, "symmetry": "B2u (∥ b)", "relative_intensity": 47, "raman_active": false, "kinetic_energy": "Nb 60%, Se 39%", "motion": "stretches Nb–Se"}, {"frequency_cm-1": 316, "symmetry": "B1u (∥ c)", "relative_intensity": 30, "raman_active": false, "kinetic_energy": "Nb 58%, Se 41%", "motion": "stretches Nb–Se"}, {"frequency_cm-1": 317, "symmetry": "B2g", "relative_intensity": null, "raman_active": true, "kinetic_energy": "Nb 59%, Se 41%", "motion": "stretches Nb–Se"}, {"frequency_cm-1": 322, "symmetry": "B1g", "relative_intensity": null, "raman_active": true, "kinetic_energy": "Nb 56%, Se 43%", "motion": "stretches Nb–Se"}]}, "ground_state": {"method": "r²SCAN+rVV10", "program": "dft", "energy_above_hull_meV_per_atom": 0, "magnetic_order": "none"}, "notes_on_the_results": {"notes": ["The Born charges, as means over directions and each element's atoms, are 1.26 for Rb, 0.40 for Ag, 2.17 for Nb and −1.27 for Se. A line's dipole needn't follow from the mean Born charges, since their principal values run from 1.35 to 3.31 for Nb and from −2.50 to −0.48 for Se.", "The lowest vibration at Γ, at 20 cm⁻¹, is too near zero to tell whether the crystal would distort."]}, "run_times": {"this_property": ["r²SCAN+rVV10 finite-difference Γ-point phonons with their ground state (16 atoms, 48 k-points): 91 s on 16 vCPUs (AMD EPYC).", "r²SCAN DFPT permittivity and Born charges with their ground state (16 atoms, 48 k-points, further k-points of its own for the field's response): 34 s on 16 vCPUs (Intel Xeon).", "Together these used 33 vCPU-minutes."]}}